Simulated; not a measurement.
{"material": "amorphous SiO₂/largely crystalline HfO₂ with an oxide layer of 50% Ba and 50% Ta", "family": "dipole layers between amorphous silica and largely crystalline hafnia", "design": {"dopant": "Ta", "codopant": "Ba", "share": 50}, "added_cations_1e14_per_cm2": {"Ba": 3.63, "Ta": 3.63}, "method": "Learned potentials made this structure. NEP89 quenched the two films, and PET-MAD relaxed them, and then, with every mass set to 25 u, melted the middle of the stack at 5000 K, held it at 3200 K for 4.5 ps, cooled it to 1400 K in 9 ps and then to 100 K, and relaxed it. r²SCAN at 500 eV (PAW, Γ point, dipole correction) then relaxed it for up to 12 steps, towards 0.12 eV/Å. Atoms tagged 0 stayed where the potentials put them, and those tagged 2 moved as one body. The undoped stacks' and crystalline oxides' values were calculated beforehand in the DFT code, with the same PAW files. A threshold shift is the vacuum step of a blank, which is the same stack with a layer of HfO₂, less this stack's.", "check_against_measurements": "This method missed its check: for six elements, differences between mean shifts were 0.32 V off, where 0.25 was allowed and predicting no change gives 0.44. That supports a large change's direction, and not its size. The other quantities are unchecked. No measured shift was compared for Ba.", "limits": "There is no silicon channel, gate metal or fixed charge, and the layer was put at the interface by hand. The potentials have no explicit long-range electrostatics. PET-MAD's energies favour large dipoles more than r²SCAN's do, so it probably exaggerates differences between layers. The slab's free faces can set its gap. The melt's height is fixed by an assumed volume for each oxide, which the added thickness mostly repeats.", "note": "This is one small glass. Its step scatters from glass to glass by 0.6 to 1.2 V, depending on the layer, so only the mean of many is a prediction. A state's shares are as the DFT code divides it among the atoms, and another division would give other shares.", "zero_of_the_shifts": "The blank only adds HfO₂ to HfO₂, which should shift nothing, yet its vacuum step lies 0.26 ± 0.05 V from that of the stack with no layer, for an unknown cause. So the zero of these shifts is unsure by about that much, and those from the blank were mostly more negative than the measured ones.", "threshold_shift_of_all_cells_V": {"mean": -0.731, "standard_error": 0.082, "cells": 128, "mean_from_the_stack_with_no_layer": -0.466}, "r2SCAN": {"vacuum_step_hafnia_less_silica_eV": -0.065, "slab_gap_eV": 3.763, "highest_filled_state_shares": {"Si": 0.0, "O": 0.94, "Hf": 0.05, "Ta": 0.0, "Ba": 0.01}, "lowest_empty_state_shares": {"Si": 0.01, "O": 0.4, "Hf": 0.04, "Ta": 0.53, "Ba": 0.01}, "threshold_shift_V": -1.479, "largest_force_left_eV_per_angstrom": 0.585, "dopants": {"Ba": {"effective_coordination_number": 5.76, "oxygen_bond_angstrom": 2.732, "share_of_its_oxygens_on_Si": 0.29, "share_of_its_oxygens_on_Hf": 0.62}, "Ta": {"effective_coordination_number": 4.84, "oxygen_bond_angstrom": 1.922, "share_of_its_oxygens_on_Si": 0.12, "share_of_its_oxygens_on_Hf": 0.59}}, "Si_O_Si_bridges": 45, "oxygens_on_one_Si": 6, "O_O_bonds": 0}, "structure_from_the_learned_potentials": {"cell_angstrom": [10.5, 10.5, 30.0], "elements": "Si O Si Si Si O O O O Si O O Si O O O O O Si O O Si O O Si Si O Si O Si O O O O Si O O Si O Si O O O Si Si O Si Si Si O Si O O O Si O O O O O O O O Si O O O O O Si O O Hf O Hf O O O O O O Hf O O O Hf Hf O Hf O O Hf Hf Hf O O Hf O Hf O O Hf Hf Hf O Hf O O O Hf O O Hf Hf Hf O O O O O O Hf O O Hf O O O O O O O O O O Hf O O Hf Hf O O O O O O O Ta O O O Ba O Ba Ta O Ta Ba O O O Ba Ta O O O", "tags": "0000100111000100000111001101100111011011100001101100001110011011110010002212121222122121222221112111211221222211221221211221112222211111121111111111111111111111111111", "positions_angstrom": [[8.664, 9.329, 6.404], [10.185, 8.838, 6.343], [7.684, 6.596, 6.257], [7.259, 2.282, 8.682], [7.994, 8.486, 11.71], [2.057, 10.131, 6.325], [5.978, 1.662, 7.889], [2.375, 5.702, 11.226], [7.734, 5.787, 16.918], [2.81, 2.337, 9.282], [9.453, 3.037, 5.41], [3.985, 9.291, 7.8], [4.941, 5.082, 6.43], [9.995, 10.066, 9.863], [10.035, 4.465, 7.659], [1.264, 8.725, 8.388], [8.048, 9.364, 7.924], [1.68, 3.224, 8.456], [7.469, 8.053, 8.723], [5.002, 8.99, 13.935], [3.639, 7.334, 9.724], [5.444, 7.662, 13.178], [6.226, 5.941, 5.914], [8.746, 0.332, 5.793], [5.226, 4.378, 9.362], [3.824, 6.365, 11.01], [8.416, 2.32, 7.567], [9.051, 0.58, 10.762], [4.12, 3.233, 9.465], [5.539, 1.998, 6.343], [4.389, 0.881, 6.073], [0.094, 5.899, 12.565], [0.421, 7.541, 10.536], [7.918, 1.447, 9.909], [3.386, 0.126, 7.114], [2.697, 1.553, 10.72], [0.284, 4.953, 10.067], [2.026, 5.938, 6.277], [8.144, 10.088, 11.694], [4.327, 10.442, 13.968], [6.728, 3.696, 9.362], [6.88, 1.986, 5.42], [7.811, 8.13, 5.655], [4.512, 8.522, 9.101], [0.859, 4.606, 8.573], [9.889, 1.586, 11.657], [3.149, 0.0, 11.082], [1.22, 8.806, 6.767], [0.81, 6.096, 11.128], [5.036, 5.326, 10.664], [9.922, 4.499, 6.03], [8.8, 5.603, 5.634], [1.813, 5.718, 7.878], [5.887, 7.891, 8.582], [9.641, 6.694, 13.716], [4.131, 7.116, 12.387], [6.504, 8.025, 12.039], [4.932, 5.23, 8.033], [3.539, 5.602, 5.811], [1.846, 9.591, 10.846], [10.313, 7.221, 15.075], [0.9, 5.006, 5.514], [4.396, 9.744, 10.296], [0.718, 8.996, 9.874], [8.127, 7.93, 10.181], [9.049, 7.925, 12.788], [4.967, 3.49, 6.119], [1.839, 7.519, 6.024], [8.505, 5.599, 14.022], [8.409, 1.913, 5.996], [7.998, 6.759, 7.871], [3.024, 1.074, 8.358], [6.207, 5.269, 23.064], [7.318, 3.519, 22.774], [4.86, 0.261, 20.352], [10.04, 0.017, 22.576], [1.158, 3.342, 14.425], [7.649, 1.77, 24.588], [6.434, 0.672, 16.131], [4.84, 1.767, 24.54], [10.039, 3.512, 22.572], [3.542, 0.016, 24.163], [8.444, 8.546, 16.989], [2.07, 0.016, 22.771], [7.32, 0.021, 22.774], [1.856, 1.696, 19.127], [0.955, 1.766, 23.053], [3.428, 1.726, 20.589], [0.957, 8.766, 23.056], [2.398, 8.768, 24.586], [2.398, 1.769, 24.579], [8.794, 3.517, 24.161], [0.957, 5.265, 23.054], [9.775, 3.442, 20.414], [5.951, 1.833, 20.944], [3.547, 0.286, 18.554], [6.208, 8.771, 23.062], [8.362, 9.449, 19.802], [7.416, 5.257, 19.231], [0.834, 3.524, 19.061], [4.791, 0.019, 22.58], [4.694, 6.849, 20.374], [10.048, 6.939, 20.407], [8.794, 0.019, 24.163], [7.651, 5.268, 24.59], [2.071, 5.253, 19.215], [10.092, 1.768, 24.532], [4.841, 5.268, 24.539], [2.069, 7.016, 22.772], [6.204, 1.77, 23.063], [5.786, 3.878, 18.752], [1.081, 2.009, 16.929], [3.543, 7.016, 24.164], [3.54, 3.516, 24.163], [9.899, 0.01, 20.475], [10.037, 7.016, 22.572], [4.841, 8.766, 24.536], [0.518, 6.585, 18.523], [2.398, 5.266, 24.585], [0.801, 1.762, 20.945], [6.018, 5.222, 20.906], [8.797, 7.017, 24.164], [7.651, 8.773, 24.59], [3.301, 6.88, 18.912], [4.63, 3.454, 20.506], [8.607, 3.765, 18.76], [4.79, 7.017, 22.579], [10.092, 5.265, 24.529], [4.79, 3.517, 22.581], [2.07, 3.518, 22.768], [10.093, 8.762, 24.532], [8.756, 5.262, 20.79], [0.464, 8.691, 20.938], [0.475, 0.294, 18.845], [6.601, 3.298, 16.255], [9.495, 6.762, 17.023], [5.934, 6.663, 14.278], [7.319, 7.02, 22.78], [6.84, 5.16, 15.228], [7.142, 8.614, 18.451], [5.367, 8.794, 20.761], [3.464, 5.141, 20.74], [4.263, 2.126, 16.568], [0.836, 5.415, 20.88], [3.349, 3.479, 18.805], [8.486, 1.743, 14.477], [6.072, 6.904, 18.926], [1.126, 3.721, 16.212], [2.613, 4.747, 16.904], [6.127, 0.139, 18.689], [8.574, 6.994, 18.993], [0.6, 0.997, 13.927], [6.6, 3.686, 13.727], [8.586, 3.778, 12.091], [6.715, 2.052, 14.755], [4.971, 5.259, 16.154], [4.847, 0.139, 17.1], [8.54, 1.481, 17.693], [5.408, 1.099, 13.674], [8.814, 1.71, 20.344], [3.255, 0.04, 12.719], [3.466, 7.335, 16.309], [4.588, 3.786, 17.251], [3.614, 10.397, 15.429], [10.181, 4.805, 16.506], [5.301, 8.829, 17.109]]}, "structure_after_r2SCAN": {"cell_angstrom": [10.5, 10.5, 30.0], "elements": "Si O Si Si Si O O O O Si O O Si O O O O O Si O O Si O O Si Si O Si O Si O O O O Si O O Si O Si O O O Si Si O Si Si Si O Si O O O Si O O O O O O O O Si O O O O O Si O O Hf O Hf O O O O O O Hf O O O Hf Hf O Hf O O Hf Hf Hf O O Hf O Hf O O Hf Hf Hf O Hf O O O Hf O O Hf Hf Hf O O O O O O Hf O O Hf O O O O O O O O O O Hf O O Hf Hf O O O O O O O Ta O O O Ba O Ba Ta O Ta Ba O O O Ba Ta O O O", "tags": "0000100111000100000111001101100111011011100001101100001110011011110010002212121222122121222221112111211221222211221221211221112222211111121111111111111111111111111111", "positions_angstrom": [[8.664, 9.329, 6.404], [10.185, 8.838, 6.343], [7.684, 6.596, 6.257], [7.259, 2.282, 8.682], [8.023, 8.431, 11.68], [2.057, 10.131, 6.325], [5.978, 1.662, 7.889], [2.378, 5.764, 11.304], [7.535, 5.527, 16.785], [2.813, 2.344, 9.278], [9.453, 3.037, 5.41], [3.985, 9.291, 7.8], [4.941, 5.082, 6.43], [9.896, 9.988, 9.838], [10.035, 4.465, 7.659], [1.264, 8.725, 8.388], [8.048, 9.364, 7.924], [1.68, 3.224, 8.456], [7.469, 8.053, 8.723], [5.377, 9.233, 13.494], [3.619, 7.328, 9.683], [5.519, 7.709, 13.123], [6.226, 5.941, 5.914], [8.746, 0.332, 5.793], [5.231, 4.381, 9.368], [3.824, 6.404, 11.0], [8.416, 2.32, 7.567], [8.959, 0.497, 10.76], [4.119, 3.237, 9.452], [5.539, 1.998, 6.343], [4.389, 0.881, 6.073], [0.07, 5.958, 12.564], [0.404, 7.514, 10.487], [7.915, 1.427, 9.887], [3.386, 0.126, 7.114], [2.687, 1.558, 10.702], [0.338, 4.93, 10.085], [2.026, 5.938, 6.277], [7.92, 10.027, 11.581], [4.354, 10.427, 13.76], [6.717, 3.7, 9.311], [6.88, 1.986, 5.42], [7.811, 8.13, 5.655], [4.512, 8.522, 9.101], [0.859, 4.606, 8.573], [9.88, 1.324, 11.731], [3.1, -0.01, 11.016], [1.22, 8.806, 6.767], [0.81, 6.107, 11.126], [5.001, 5.334, 10.66], [9.922, 4.499, 6.03], [8.8, 5.603, 5.634], [1.813, 5.718, 7.878], [5.887, 7.891, 8.582], [9.654, 6.84, 13.686], [4.181, 7.256, 12.306], [6.718, 7.635, 12.091], [4.932, 5.23, 8.033], [3.539, 5.602, 5.811], [1.79, 9.607, 10.775], [10.472, 7.243, 15.011], [0.9, 5.006, 5.514], [4.379, 9.742, 10.269], [0.657, 8.98, 9.848], [8.163, 7.889, 10.15], [9.216, 8.129, 12.746], [4.967, 3.49, 6.119], [1.839, 7.519, 6.024], [8.406, 5.917, 14.088], [8.409, 1.913, 5.996], [7.998, 6.759, 7.871], [3.024, 1.074, 8.358], [6.03, 5.022, 22.771], [7.141, 3.272, 22.481], [4.703, 0.017, 20.088], [9.863, -0.23, 22.283], [0.896, 3.082, 14.123], [7.472, 1.523, 24.295], [6.275, 0.53, 15.853], [4.663, 1.52, 24.247], [9.862, 3.265, 22.279], [3.365, -0.231, 23.87], [8.254, 8.265, 16.658], [1.893, -0.231, 22.478], [7.143, -0.226, 22.481], [1.722, 1.444, 18.879], [0.778, 1.519, 22.76], [3.263, 1.474, 20.326], [0.78, 8.519, 22.763], [2.221, 8.52, 24.293], [2.22, 1.522, 24.286], [8.617, 3.27, 23.868], [0.78, 5.018, 22.761], [9.621, 3.203, 20.113], [5.782, 1.596, 20.637], [3.393, 0.026, 18.285], [6.03, 8.524, 22.769], [8.234, 9.28, 19.42], [7.246, 5.015, 18.949], [0.647, 3.249, 18.664], [4.614, -0.228, 22.287], [4.519, 6.604, 20.091], [9.89, 6.674, 20.127], [8.617, -0.228, 23.87], [7.474, 5.021, 24.297], [1.906, 4.98, 18.935], [9.915, 1.52, 24.239], [4.664, 5.021, 24.246], [1.892, 6.769, 22.479], [6.027, 1.523, 22.77], [5.567, 3.685, 18.467], [0.754, 1.691, 16.491], [3.366, 6.769, 23.871], [3.363, 3.269, 23.87], [9.764, -0.247, 20.181], [9.86, 6.768, 22.279], [4.664, 8.519, 24.243], [0.341, 6.292, 18.22], [2.22, 5.019, 24.292], [0.662, 1.544, 20.638], [5.837, 4.979, 20.619], [8.62, 6.77, 23.871], [7.474, 8.526, 24.296], [3.121, 6.6, 18.616], [4.463, 3.211, 20.225], [8.422, 3.501, 18.489], [4.612, 6.77, 22.286], [9.915, 5.018, 24.236], [4.612, 3.27, 22.288], [1.892, 3.271, 22.474], [9.916, 8.515, 24.239], [8.591, 5.026, 20.501], [0.299, 8.432, 20.636], [0.361, 0.041, 18.554], [6.36, 3.176, 16.053], [9.33, 6.518, 16.768], [5.703, 6.788, 14.372], [7.142, 6.773, 22.486], [6.645, 5.142, 15.066], [6.98, 8.348, 18.149], [5.202, 8.545, 20.468], [3.281, 4.889, 20.455], [4.068, 1.867, 16.365], [0.658, 5.121, 20.573], [3.155, 3.218, 18.535], [8.431, 1.583, 14.442], [5.9, 6.663, 18.66], [0.875, 3.454, 15.921], [2.394, 4.442, 16.588], [5.99, -0.082, 18.42], [8.416, 6.79, 18.728], [0.497, 0.482, 14.048], [6.773, 3.686, 13.607], [9.202, 3.58, 12.657], [6.643, 1.997, 14.575], [4.719, 5.048, 15.837], [4.745, -0.101, 16.868], [8.383, 1.197, 17.463], [5.166, 1.302, 13.526], [8.685, 1.469, 20.086], [3.178, -0.068, 12.634], [3.203, 7.12, 16.072], [4.386, 3.564, 16.957], [3.604, 10.094, 15.155], [9.938, 4.577, 16.084], [5.176, 8.584, 16.851]]}, "run_times": ["melt and quench of 2 cells with the learned potential PET-MAD, 64 runs (166 atoms): 1,967 to 9,373 s each on 4 vCPUs (AMD EPYC, Intel Xeon).", "r²SCAN relaxation, 128 runs (166 atoms): 128 to 1,095 s each on 16 vCPUs (AMD EPYC, Intel Xeon).", "HSE06 single point, 4 runs (166 atoms): 546 to 1,048 s each on 16 vCPUs (AMD EPYC, Intel Xeon)."]}